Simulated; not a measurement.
{"formula": "Th2Se3", "space_group": "Pnma", "property": "magnetic ground state among collinear orders", "method": {"name": "r²SCAN+rVV10", "program": "dft", "known_error": "On metals with no moment on V to Ni or in an f shell in our tests, it told rightly whether a magnet has a net moment or is an antiferromagnet in 4 of 7, gave moments to 7 of 18 that have no magnetic order, and made weak magnets' moments several times too large. Its competing phases and elements may have used any of our builds. Put on one zero, their energies agreed within 0.13 meV per atom in nine of ten, but about one magnetic run in fifty ended in another state."}, "notes": ["The moments are spins alone, and a site's is that within a sphere whose radius is about 0.4 of its atom's shortest bond.", "A label such as Th1 counts that element's sites, in the structure's order.", "The values with spin–orbit coupling rest on a further run, with no atom moved and the spins started along c. All the others leave it out."], "structure": {"cell": {"a": 11.304, "b": 4.039, "c": 11.448}, "sites": [["Th", "4c", 0.023, 0.25, 0.1843], ["Th", "4c", 0.1979, 0.25, 0.5157], ["Se", "4c", 0.1225, 0.25, 0.9442], ["Se", "4c", 0.2835, 0.25, 0.205], ["Se", "4c", 0.4466, 0.25, 0.8779]], "relaxed_in": "r²SCAN+rVV10", "starting_structure": "a calculated one from the Materials Project"}, "values": {"magnetic_order": "ferromagnetic", "kind_of_order_is_decided_in_this_method": false, "net_moment_μB_per_formula_unit": 0.28, "magnetisation_T": 0.025, "site_moments_μB": {"Th1": 0.05, "Th2": 0.04}, "spin_polarisation_at_fermi_level_percent": -28, "with_spin_orbit": {"net_spin_moment_μB_per_formula_unit": 0.25}, "without_it_on_the_same_k_points": {"net_spin_moment_μB_per_formula_unit": 0.28}}, "ground_state": {"method": "r²SCAN+rVV10", "program": "dft", "energy_above_hull_meV_per_atom": 0}, "notes_on_the_results": {"notes": ["The polarisation is averaged over about 0.1 eV, and is negative since it favours the minority spin.", "The magnetic order is undecided, since a rougher run with opposed spins, which are slight within the atomic spheres, ended near or below parallel spins and wasn't followed up. The values are for the lowest of the other states. The pairs that Se bridges at over 140° are Th–Se–Th at 5.85 to 5.92 Å (153 to 165°). DFT often gives a metal weak moments that the real one lacks, so this one's may not be real.", "No state is clearly lower than this one, of those found from seven collinear starts. One rougher run, whose opposed spins are slight within the atomic spheres, ended 1.8 meV per Th above parallel spins, and isn't counted among the other states."]}}